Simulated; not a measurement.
{"formula": "Ni2Mo3O8", "space_group": "P6_3mc", "property": "electric field gradients and quadrupole couplings", "method": {"name": "r²SCAN+U (U = 2.4 eV on Ni and 2.7 eV on Mo)", "program": "our DFT code", "known_error": "In our tests on 74 crystals, none a known magnet or with a U, 83 quadrupole couplings lay typically 10% from the measured ones, but small ones can be far off, and in four salts with nearly degenerate d orbitals Fe's Mössbauer splittings were mostly 1.6 to 3 times too large."}, "notes": ["The gradients are for atoms at rest. Vzz is the tensor's principal value of largest size. A coupling is the size of eQVzz/h, for the isotope's tabulated quadrupole moment Q (Stone, IAEA, INDC(NDS)-0833, 2021). A site's number counts its element's sites in the structure's order.", "The gradients are those of the magnetic state, whose order, uneven filling of the orbitals or slight distortion can give a site a gradient or an asymmetry that the structure's symmetry forbids. Where it makes a site's atoms differ, the largest is given. An NQR line leaves out the hyperfine field of that order, which would split it.", "The remaining notes are on the crystal's structure and ground state.", "In our tests on oxides of divalent Mn or Ni, the gap in r²SCAN with a U was mostly too narrow, by up to 1.8 eV.", "r²SCAN+U can choose the wrong magnetic order, or give one to a crystal that really has none.", "A U works against bonds between atoms of Mo or W, and favours moments in their place: in our tests with r²SCAN, it removed the pairs of MoO₂'s measured structure, and took the real La₂Mo₂O₇ from 9 to 67 meV per atom above the hull. This crystal has such bonds, so its energy above the hull is probably too high."], "caution": "Some of these results are doubtful; see the notes after them.", "values": {"sites": {"Ni1": {"Vzz_1e21_V_per_m2": -6.64, "asymmetry": 0.07, "isotope": "61Ni", "quadrupole_coupling_size_MHz": 26.0, "highest_NQR_line_MHz": 13.0}, "Ni2": {"Vzz_1e21_V_per_m2": -0.24, "asymmetry": 0.23, "isotope": "61Ni", "quadrupole_coupling_size_MHz": 0.958, "highest_NQR_line_MHz": 0.483}, "Mo": {"Vzz_1e21_V_per_m2": -9.44, "asymmetry": 0.51, "isotope": "95Mo", "quadrupole_coupling_size_MHz": 5.02, "highest_NQR_line_MHz": 1.44}, "O1": {"Vzz_1e21_V_per_m2": -2.04, "asymmetry": 0.0, "Vzz_axis": "along c", "isotope": "17O", "quadrupole_coupling_size_MHz": 1.26, "highest_NQR_line_MHz": 0.379}, "O2": {"Vzz_1e21_V_per_m2": 0.23, "asymmetry": 0.05, "Vzz_axis": "towards a neighbouring Ni", "isotope": "17O", "quadrupole_coupling_size_MHz": 0.14, "highest_NQR_line_MHz": 0.042}, "O3": {"Vzz_1e21_V_per_m2": -1.84, "asymmetry": 0.43, "Vzz_axis": "at 87° to its shortest bond (to Mo)", "isotope": "17O", "quadrupole_coupling_size_MHz": 1.14, "highest_NQR_line_MHz": 0.33}, "O4": {"Vzz_1e21_V_per_m2": 1.61, "asymmetry": 0.72, "Vzz_axis": "towards a neighbouring Ni", "isotope": "17O", "quadrupole_coupling_size_MHz": 0.995, "highest_NQR_line_MHz": 0.276}}}, "structure": {"cell": {"a": 5.745, "c": 9.937}, "sites": [["Ni", "2b", "1/3", "2/3", 0], ["Ni", "2b", "1/3", "2/3", 0.4379], ["Mo", "6c", 0.1456, 0.8544, 0.7007], ["O", "2a", 0, 0, 0.0584], ["O", "2b", "1/3", "2/3", 0.8027], ["O", "6c", 0.1691, 0.8309, 0.3165], ["O", "6c", 0.4886, 0.5114, 0.5843]], "relaxed_in": "r²SCAN+U (U = 2.4 eV on Ni and 2.7 eV on Mo)", "starting_structure": "a calculated one from the Materials Cloud three-dimensional crystals database, as copied in the data set Massive Atomic Diversity"}, "ground_state": {"method": "r²SCAN+U", "program": "our DFT code", "energy_above_hull_meV_per_atom": 127, "magnetic_order": "antiferromagnetic"}, "notes_on_the_results": {"notes": ["By Löwdin's projections, O1's p orbital along the axis of Vzz holds 1.64 electrons, and the two across it 1.57 each on average; O3's p orbital along the axis of Vzz holds 1.64 electrons, and the two across it 1.62 each on average; O4's p orbital along the axis of Vzz holds 1.69 electrons, and the two across it 1.71 each on average. These counts move charge from anions to cations, so they compare only between sites with like neighbours, and to about 0.03 electron. So small an imbalance says little about the gradient.", "The gradient at Ni1 and Ni2 is less sure than the known error says. In our repeats of gradients over 0.3 × 10²¹ V/m² that passed our other checks, our DFT code's and VASP's sizes differed by over a quarter at 17 of 48 sites of Ni and 12 of 44 of Ir, against 4% of all others."]}, "run_times": {"this_property": ["Our DFT code, r²SCAN+U single point with electric field gradients (52 atoms, 96 k-points, spin-polarised): 14 min on 16 vCPUs (AMD EPYC).", "Our DFT code, r²SCAN+U single point (52 atoms, 96 k-points, spin-polarised): 6.6 min on 16 vCPUs (AMD EPYC).", "Together these used 5.4 vCPU-hours."]}}